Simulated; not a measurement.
{"formula": "Cs2HfBr4Cl2", "space_group": "C2/m", "property": "refractive index and optical absorption", "method": {"name": "r²SCAN+rVV10 by independent particles, moved to HSE06's gap, without excitons, local fields, phonons or spin–orbit coupling", "program": "dft", "known_error": "In our tests on 54 crystals with direct gaps over 1.2 eV, it missed the refractive index measured below the gap by 3% on average, while Abbe numbers were about a quarter too high, and absorption near the edge was often only half the measured."}, "notes": ["The onsets rest on HSE06's gap, which is too narrow in such halides, and leave out excitons, which lower a real edge and so take back part of that error. In our tests on five, that gap lay from 1.5 eV under the measured edge of absorption to 0.3 above it.", "Coordinates of k are in the reciprocal axes of the conventional cell.", "The remaining notes are on the crystal's structure and ground state.", "The gap of a halide in r²SCAN+rVV10 is typically 25 to 35% too narrow, by our tests."], "structure": {"cell": {"a": 12.824, "b": 7.514, "c": 6.15, "beta": 88.76}, "sites": [["Cs", "4i", 0.3317, 0, 0.2614], ["Hf", "2a", 0, 0, 0], ["Br", "8j", 0.0846, 0.2478, 0.2371], ["Cl", "4i", 0.1566, 0, 0.7663]], "relaxed_in": "r²SCAN+rVV10", "starting_structure": "a calculated one from the Alexandria database"}, "values": {"refractive_index_at_long_wavelengths": 1.86, "electronic_permittivity": 3.44, "refractive_index_at_589_nm": 1.9, "refractive_index_at_589_nm_by_polarisation": {"at 43° from a": 1.87, "at 42° from c": 1.91, "along b": 1.92}, "birefringence_at_long_wavelengths": 0.046, "birefringence_at_589_nm": 0.055, "abbe_number": 26, "onset_of_direct_absorption_at_1_per_μm_eV": 4.7, "onset_above_band_gap_eV": 0.19, "onset_of_direct_absorption_at_10_per_μm_eV": 4.76, "direct_absorption_at_589_nm_per_μm": 0, "efficiency_of_an_ideal_solar_cell_0.5_μm_thick_by_direct_absorption_percent": 0.0}, "ground_state": {"method": "r²SCAN+rVV10", "program": "dft", "energy_above_hull_meV_per_atom": 18, "magnetic_order": "none"}, "notes_on_the_results": {"notes": ["Every transition is moved up by 0.79 eV, which makes the least direct gap 4.53 eV, as in HSE06. The band gap in HSE06 is 4.51 eV, and without phonons nothing is absorbed between the two.", "The transition across r²SCAN+rVV10's least direct gap, at a point near k = (0.88, 0, −0.35), is weak: its Kane energy 2|p|²/m is 0.02 eV, as a mean over polarisations. The first transition at that point whose mean Kane energy is 1 eV or more lies 0.27 eV higher.", "Some polarisation reaches 1 per μm at 4.65 eV, and at 4.87 eV all of them do, a spread of 0.22 eV. The first polarisation lies at 29° from c and the last at 22° from a, 81° apart.", "Up to 12 eV, the mean ε₂, smoothed by 0.1 eV, has peaks of 4.0 at 5.3 eV, 5.0 at 8.9 eV and 3.3 at 10.5 eV."]}, "run_times": {"this_property": ["HSE06 single point with band energies (9 atoms, 3×3×3 k-mesh, bands at 8 k-points): 14 s on 16 vCPUs (Intel Xeon).", "r²SCAN+rVV10 single point with independent-particle optics (9 atoms, 50 k-points, 100 bands, k·p interpolation between the k-points): 1.8 min on 4 vCPUs (Intel Xeon).", "r²SCAN+rVV10 single point with independent-particle optics (9 atoms, 50 k-points, 1 k-point for the optics, 30 empty bands): 50 s on 4 vCPUs (Intel Xeon).", "Together these used 14 vCPU-minutes."]}}